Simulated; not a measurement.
{"formula": "Ca2VO4Cl", "space_group": "Pbcm", "property": "point defect", "of": {"defect": "N on O's site", "site": ["O", "8e", 0.464, 0.231, 0.624]}, "method": {"name": "r²SCAN supercell at one k-point, searched from several starting structures in PBEsol, corrected for its size, and set against HSE06's band edges", "program": "VASP 6.6.1, with our DFT code for the band edges and the permittivity, and pydefect 0.10.1 for the correction", "known_error": "Twenty-four acceptors' levels were 0.26 eV from measured ones on average, and mostly too deep; formation energies were 0.5 eV off for Schottky and Frenkel pairs, nearly all in halides, and a like calculation of neutral oxygen vacancies was 0.8 eV off."}, "notes": ["The remaining notes are on the crystal's structure and ground state.", "In our tests on thirteen oxides of pentavalent V, the gap in r²SCAN was from 13% narrower than the measured one to 30% wider, and more often wider."], "caution": "Some of these results are doubtful; see the notes after them.", "values": {"host_band_gap_eV": 4.93, "stable_charges": [3, 2, 1, 0, -1], "transition_levels": [{"charges": "+3/+2", "above_valence_band_eV": 0.39, "below_conduction_band_eV": 4.54}, {"charges": "+2/+1", "above_valence_band_eV": 0.78, "below_conduction_band_eV": 4.15}, {"charges": "+1/0", "above_valence_band_eV": 1.75, "below_conduction_band_eV": 3.18}, {"charges": "0/-1", "above_valence_band_eV": 1.88, "below_conduction_band_eV": 3.05}], "formation_energy_with_fermi_level_at_valence_band_top_eV": {"+3": -0.18, "+2": 0.2, "+1": 0.98, "0": 2.73, "-1": 4.61}, "formation_energy_with_fermi_level_in_mid_gap_eV": 2.14, "growth_for_these_energies": {"favours_the_defect": "most", "chemical_potentials_from_elements_at_0_K_eV": {"N": -1.03, "O": -3.66}, "in_equilibrium_with": ["N₂ gas at 1000 K and 1 bar", "solid CaO from the Materials Project", "solid VN from the Materials Project", "solid Ca₄OCl₆ from the Materials Project"]}, "unpaired_electrons": {"+3": 0, "+2": 1, "+1": 0, "0": 1, "-1": 0}, "capture_of_a_carrier": {"charge_before": 0, "captures": "electron", "zero_phonon_line_eV": 3.05, "relaxation_energy_eV": 1.17, "mean_phonon_energy_meV": 70, "huang_rhys_factor": 16.8, "classical_barrier_to_nonradiative_capture_eV": 0.76, "emission_peak_if_radiative_eV": 1.88, "emission_width_at_300_K_eV": 0.72}}, "structure": {"cell": {"a": 6.291, "b": 7.13, "c": 11.036}, "sites": [["Ca", "4c", 0.1207, 0.25, 0], ["Ca", "4d", 0.3603, 0.528, 0.25], ["V", "4c", 0.6258, 0.25, 0], ["O", "8e", 0.2107, 0.5651, 0.0286], ["O", "8e", 0.464, 0.231, 0.624], ["Cl", "4d", 0.0146, 0.808, 0.25]], "relaxed_in": "r²SCAN", "starting_structure": "a measured one from the Crystallography Open Database"}, "ground_state": {"method": "r²SCAN", "program": "our DFT code", "energy_above_hull_meV_per_atom": 0, "magnetic_order": "none"}, "notes_on_the_results": {"notes": ["Charges from +3 to −1 were calculated, in a supercell of 64 atoms whose images lie 9.5 Å apart. There, at one mean-value k-point, away from Γ, VASP relaxed 19 defect structures with PBEsol, and then, with r²SCAN, the best at each charge that the defect held. A relaxation stops, often at its first step in the second functional, once it is predicted to gain under 4 meV more in the first or 8 meV in the second, and that gain is counted. One that runs out of steps may have up to 50 meV left. The size correction (after Kumagai and Oba) uses a static permittivity of 8.7 to 11.1 by axis. Of two sites it is on the one that is lowest at a charge of −1, by 0.01 eV in PBEsol. Its other charges were started only there, and on another site its levels may differ.", "Aligned by the mean electrostatic potential, HSE06's valence-band top lies 0.56 eV below r²SCAN's, and its conduction-band bottom 0.55 eV above r²SCAN's, whose gap is 3.82 eV with the supercell's settings. Unless it is said below, a deep level stays put while those edges move, so its depth changes by that edge's shift.", "At a charge of −1, it has 1 V at 1.68 Å, where O had 1 V at 1.71 Å. At a charge of 0, with one unpaired electron and 64% of the atoms' spin on one N, it has 1 V at 1.77 Å, where O had 1 V at 1.71 Å. At a charge of +1, it has 1 O at 1.45 Å and 1 V at 1.81 Å, where O had 1 V at 1.71 Å, and lies 0.9 Å off the site. At a charge of +2, with one unpaired electron and 59% of the atoms' spin on one N, it has 1 O at 1.36 Å, where O had 1 V at 1.71 Å (of which 1 V is now 1.92 Å away), and lies 1.0 Å off the site. At a charge of +3, it has 1 O at 1.43 Å and 1 Cl at 1.80 Å, where O had 1 V at 1.71 Å (of which 1 V is now 1.97 Å away), and lies 0.9 Å off the site, and one Cl atom has moved 1.9 Å towards the defect's site.", "At a charge of 0 the defect can capture an electron from the conduction-band bottom, which frees 3.05 eV. The atoms then move, by 2.3 amu^½ Å in mass-weighted distance, and give 1.17 eV to phonons, so the emission peaks at 1.88 eV. Of that relaxation, 0.39 eV is the correction for the cell's size, mostly for the ions' polarisation beyond it. The motion and its forces are only those within the cell. By the forces that set off that motion, the phonons' mean energy is 70 meV, and so the Huang–Rhys factor is 17. That makes the band 0.67 eV wide at half its height in the cold, and 0.72 eV at 300 K. The two states' parabolas cross 0.76 eV up, which is the classical barrier to capture without light. Any error in HSE06's gap passes into these energies. Stiff modes rule the phonons' mean energy, so the Huang–Rhys factor is a lower bound. The electron is taken from its band's edge, though by this method it first traps itself in this crystal, by 1.01 eV, which would lower the zero-phonon line by as much. In our tests in GaN, this method's emission peaks were 0.15 to 0.9 eV too low.", "Cl₂, N₂ and O₂ are taken as no richer than at 1000 K and 1 bar, and all else is at 0 K. With the Fermi level less than 0.06 eV above the valence-band top, or less than 0.32 eV below the conduction-band bottom, its energy is below zero, so it would form until it had pushed the Fermi level back.", "The size correction reaches 1.7 eV, so the energy at a charge of +3 is less sure. The level (+3/+2) lies inside r²SCAN's own valence band, and would leave the gap if it moved with that edge to HSE06's. By this method, the last hole at a charge of +3 and +2 is bound hardly more deeply, if at all, than one that traps itself in the perfect crystal, which gains 0.81 eV with its self-interaction avoided. So it may belong or pass to the host, and those charges may not be stable. The charge 0 is stable by only 0.06 eV, which is within this method's error, so it may not be stable at all. Only the nearest neighbours are listed, so longer bonds may be left out. In such a compound of V, HSE06's gap may be too wide as well as too narrow, and the levels' depths err with it. The edges' error also passes into the formation energies of charged states, and of those with a shallow or localised carrier."]}, "run_times": {"this_property": ["Our DFT code, r²SCAN single point (32 atoms, 24 k-points): 44 s on 4 vCPUs (Intel Xeon).", "Our DFT code, HSE06 single point with band energies (32 atoms, 12 k-points, bands at 1 k-point): 3.4 min on 16 vCPUs (Intel Xeon).", "Our DFT code, r²SCAN single point with band energies (32 atoms, 54 k-points, bands at 4 k-points): 11 s on 16 vCPUs (Intel Xeon).", "Our DFT code, r²SCAN DFPT Γ-point phonons, permittivity and Born charges with their ground state (32 atoms, 24 k-points, further k-points of its own for the field's response): 2.1 min on 16 vCPUs (Intel Xeon).", "pydefect, finite-size charge corrections, 22 runs: 2 to 4 s each on 4 vCPUs (AMD EPYC), summing to 54 s.", "Its runs, timed or not, include those on the perfect crystal, and any on an element, but not those behind its hull of competing phases."]}}